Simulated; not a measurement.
{"formula": "IrSe2", "space_group": "Pnma", "property": "relaxed structure and ground state", "method": {"name": "r²SCAN-L", "program": "VASP 6.6.1", "in_general": "The crystal is relaxed with density functional theory in VASP, a plane-wave PAW code, using r²SCAN-L, a meta-GGA functional that takes the density's Laplacian in place of the orbitals' kinetic energy, with spin. DFT starts from a learned potential's guess (PET-MAD or PET-OMat) where that lies near the starting structure, and from the starting structure too where the guess goes far. A few collinear magnetic orders are tried wherever a moment survives, and the relaxation keeps the starting symmetry unless such an order lowers it. All this is at 0 K, for perfectly ordered crystals, without zero-point energy, spin–orbit coupling, a Hubbard U or long-range dispersion forces. VASP gives the energies, forces and stresses, and our own optimiser moves the atoms and the cell, with the stress corrected for the finite cutoff. With moments it converges badly in VASP at these settings. In our tests on 16 small magnets a tenth of its runs failed, and only four crystals had a result after four or more hours on 16 CPUs. Four elements that it doesn't take here converged in it to energies that seem too low by over 0.1 eV per atom, and a compound could do the same.", "caveats": ["In our tests this functional took one or more elements, which it isn't run on, to energies that seem too low by over 0.1 eV per atom. A compound could do the same."]}, "values": {"volume_Å3_per_atom": 20.2, "density_g_per_cm3": 9.6, "formation_energy_eV_per_atom": -0.374, "band_gap_eV": 0.13, "least_direct_gap_eV": 0.54, "magnetic_order": "none"}, "structure": {"cell": {"a": 21.3, "b": 3.781, "c": 6.019}, "sites": [["Ir", "4c", 0.076, 0.25, 0.07], ["Ir", "4c", 0.3051, 0.25, 0.0573], ["Se", "4c", 0.122, 0.25, 0.4511], ["Se", "4c", 0.2616, 0.25, 0.6824], ["Se", "4c", 0.3617, 0.25, 0.4264], ["Se", "4c", 0.4912, 0.25, 0.7245]], "relaxed_in": "r²SCAN-L", "starting_structure": "a measured one from the Crystallography Open Database", "before_relaxation": {"space_group": "Pnma", "cell": {"a": 20.94, "b": 3.74, "c": 5.93}, "sites": [["Ir", "4c", 0.076, 0.25, 0.073], ["Ir", "4c", 0.304, 0.25, 0.058], ["Se", "4c", 0.121, 0.25, 0.455], ["Se", "4c", 0.263, 0.25, 0.676], ["Se", "4c", 0.363, 0.25, 0.426], ["Se", "4c", 0.493, 0.25, 0.73]]}}, "measured": ["Measured at an unlisted temperature: a = 20.940 Å, b = 3.740 Å and c = 5.930 Å (Wyckoff, Crystal Structures, volume 1, 1963; COD 9009096). The relaxed volume is 4.4% larger. In the measured cell, the relaxed fractional coordinates put every atom within 0.05 Å of its measured place."], "notes_on_the_results": {"notes": ["Relaxed IrSe₂: space group Pnma, 24 atoms in the primitive cell, 20.20 Å³ per atom, 9.60 g/cm³", "Neighbours: Ir1 has 6 Se at 2.47 to 2.55 Å [IrSe₆ octahedron, angles 82 to 100°]. Ir2 has 6 Se (1 at 2.44, 2 at 2.48 and 3 at 2.53 Å) [IrSe₆ octahedron, angles 82 to 99°]. Se1 has 3 Ir (1 at 2.49 and 2 at 2.53 Å). Se2 has 3 Ir (1 at 2.44 and 2 at 2.48 Å) and 1 Se at 2.63 Å. Se3 has 3 Ir (2 at 2.47 and 1 at 2.53 Å) and 1 Se at 2.63 Å. Se4 has 3 Ir (1 at 2.53 and 2 at 2.55 Å). The shortest Ir–Ir distance is 3.78 Å.", "Formation energy: −0.374 eV per atom, from fcc Ir (space group Fm-3m) and trigonal Se (space group P3_121).", "Magnetism: no moments survive from a start with parallel spins.", "Band gap (r²SCAN-L): 0.13 eV, indirect, from a point near k = (0, 0.15, 0.06) to the zone-boundary point k = (0, 0.5, 0.5). The least direct gap is 0.54 eV, at a point near k = (0, 0, 0.14). Here k is in the reciprocal axes of the conventional cell."]}, "run_times": {"this_calculation": ["VASP, r²SCAN-L single point (24 atoms, 15 k-points, spin-polarised, light settings): 6.8 min on 4 vCPUs (Intel Xeon).", "VASP, r²SCAN-L single point, 2 runs (24 atoms): 6.4 min (48 k-points) and 10 min (96 k-points) on 16 vCPUs.", "The learned potential PET-OMat, finite-difference Hessian to precondition DFT's relaxation (24 atoms): 9 s on 4 vCPUs (Intel Xeon).", "VASP, r²SCAN-L relaxation (24 atoms, 24 k-points, 4 steps): 10 min on 16 vCPUs (AMD EPYC).", "VASP, r²SCAN-L single point with band energies (24 atoms, 48 k-points, bands at 143 k-points): 27 min on 16 vCPUs (AMD EPYC).", "Together these used 15 vCPU-hours."]}}